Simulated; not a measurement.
{"formula": "Zn2SnSiAs4", "space_group": "I-42m", "property": "second-order optical susceptibility", "method": {"name": "r²SCAN perturbation theory to third order, for the electrons at low frequency with the ions held", "program": "The DFT code, with our own scripts for the figures over directions", "known_error": "The error of these figures isn't known, since our tests against measurement counted no such run."}, "notes": ["The response has local fields but no excitons, and keeps r²SCAN's own gap, which is about 0.4 eV on its k-mesh, though a mesh can miss the band edges.", "A direction in square brackets is a lattice vector's.", "The values leave out spin–orbit coupling."], "caution": "Some of these results are doubtful; see the notes after them.", "structure": {"cell": {"a": 5.702, "c": 11.432}, "sites": [["Zn", "4d", 0, 0.5, 0.25], ["Sn", "2a", 0, 0, 0], ["Si", "2b", 0, 0, 0.5], ["As", "8i", 0.2297, 0.2297, 0.3697]], "relaxed_in": "r²SCAN", "starting_structure": "a calculated one from the Alexandria database"}, "values": {"powder_d_pm_per_V": null, "largest_d_with_pump_and_harmonic_polarised_alike_pm_per_V": null}, "ground_state": {"method": "r²SCAN", "program": "dft", "energy_above_hull_meV_per_atom": 15, "magnetic_order": "none"}, "notes_on_the_results": {"notes": ["This run failed a check, so its figures are only in these notes, as calculated, and aren't given as values. In r²SCAN the least direct gap is only 0.40 eV, under our limit of 0.7 eV, below which a response of third order depends strongly on the gap, and may not be converged.", "d = χ⁽²⁾/2 in pm/V, with x, y and z along a, b and c: d₁₄ = −151, and symmetry gives the rest.", "Kurtz and Perry's root mean square over orientations, as for a powder, is 127 pm/V. With the pump and its harmonic polarised alike, d reaches 174 pm/V, along [221].", "The electrons' refractive index at low frequency is 3.631 for light polarised across c and 3.545 along it. Miller's ratio, the powder's d over the cube of the mean susceptibility of 12.0, is 0.074 pm/V. The run bounds its own numerical error at 0.28 pm/V in an entry of d.", "The remaining notes are on the crystal's structure and ground state.", "In r²SCAN, a gap as narrow as this crystal's is often half the real one, or less."]}, "run_times": {"this_property": ["r²SCAN DFPT Raman tensors and χ⁽²⁾ with their ground state (8 atoms, 4×4×4 k-mesh, 8×8×8 k-mesh for the density and further k-points of its own for the field's response): 8.3 min on 16 vCPUs (AMD EPYC)."]}}